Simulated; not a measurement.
{"reaction": "[Ti(NCO)4]2 → 2 Ti(NCO)4", "what": "Splitting the dimer of tetrakis(isocyanato)titanium, in the gas", "ligands": {"NCO": "isocyanato"}, "about": "Each species is calculated as one uncharged molecule in vacuum, in its lowest form found, whatever its form in a real solid, liquid or vapour. Molecules are chosen to fill series, and some have never been made.", "series": ["Splitting the dimer of M(NCO)4, in the gas", "Splitting the dimer of TiZ4, in the gas"], "method": {"program": "The DFT code, in Gaussian basis sets, with all electrons and scalar relativity (X2C).", "structures": "Shapes, conformers and spins were searched with the learned potential OrbMol-v2. The lowest few of each spin were then relaxed in PBE0-D3(BJ), which also gave the harmonic vibrations. That used x2c-TZVPPall on C and H, and the energies' basis on other atoms.", "energies": "Single points on those structures, each with a search for lower electronic states, in x2c-TZVPPall (quadruple zeta from K on) with added diffuse functions, and with no counterpoise correction. Open shells are unrestricted, and so is a singlet where that lowers it. Each species has the spin that is lowest in ωB97M-V, which is the main method. ωB97M(2) is a double hybrid.", "thermal_terms": "An ideal gas at 1 bar, of rigid rotors with PBE0-D3(BJ)'s unscaled harmonic vibrations. The entropy of modes under about 100 cm⁻¹ is damped by Grimme's formula. Only one conformer counts, so entropies and free energies of floppy molecules are rough. All the methods share these terms, and the spin–orbit shift.", "charges_and_bond_orders": "Intrinsic charges and spin populations come from the DFT code's own form of intrinsic atomic orbitals, and bond orders are Wiberg–Mayer indices in similar orbitals.", "spin_orbit_coupling": "Only degenerate radicals' first-order lowering is counted, from their PBE0 orbitals, or for a free atom from the DFT code's built-in PBE atom."}, "check_against_measurements": "This reaction counts as unchecked, as the check had too few cases like it. On 20 measured enthalpies of splitting dimers (halides of Li, Na, K, Al, Ga, In, Sn and Fe, and Al2Me6), ωB97M-V is off by a mean of 5 kJ/mol (3.1%), and passes the marks that were set beforehand.", "check_of_the_search": "Of 139 random reactions that were searched again, with 2.5 times the effort and other random starts, 0 of 263 species and 2 of 32 saddles came out over 4 kJ/mol lower. The largest fall in a barrier was 41 kJ/mol (13%). The reaction enthalpies moved by a mean of 0.1 kJ/mol (0.04%). That leaves out 1 whose repeat hadn't ended.", "products_less_reactants": {"enthalpy_at_298_K_kJ_per_mol": {"ωB97M-V": 48.5, "PBE0-D3(BJ)": 45.8, "r²SCAN-D4": 43.4, "ωB97M(2)": 66.3}, "agreement": "The 4 values agree on its sign. They span 23 kJ/mol, or 47% of ωB97M-V's.", "its_parts_kJ_per_mol": {"ωB97M-V electronic energy": 53.6, "spin–orbit shift": 0.0, "PBE0-D3(BJ) zero-point energy": -4.9, "heating to 298 K": -0.1}, "PBE0-D3(BJ)_entropy_at_298_K_J_per_mol_K": 178, "ωB97M-V_Gibbs_energy_at_1_bar_kJ_per_mol": {"298 K": -5, "500 K": -42, "700 K": -79}, "D3(BJ)_dispersion's_part_of_PBE0's_value_kJ_per_mol": 34.3}, "ceilings_on_the_rate": {"method": "A rough ceiling, as no path was searched: the equilibrium constant, times the rate at which the two products would rejoin if every collision of hard spheres 5 Å across did so, and at most kT/h. A barrier to rejoining, a change of spin or the need to line up makes the real rate lower, perhaps by powers of ten. It's the forward rate alone, in the high-pressure limit, so a small molecule at a reactor's pressure can be far slower, and a surface far faster. The rates aren't checked against measurements, and an error of 10 kJ/mol changes one 8-fold at 300 °C. The methods share their entropies, whose error can be tenfold too, and isn't in the spread.", "200 °C": {"log10_of_the_rate_per_s": {"ωB97M-V": 13.0, "PBE0-D3(BJ)": 13.0, "r²SCAN-D4": 13.0, "ωB97M(2)": 11.4}, "spread_across_methods_in_powers_of_ten": 1.6, "at the cap that kT/h sets": ["ωB97M-V", "PBE0-D3(BJ)", "r²SCAN-D4"]}, "300 °C": {"log10_of_the_rate_per_s": {"ωB97M-V": 13.1, "PBE0-D3(BJ)": 13.1, "r²SCAN-D4": 13.1, "ωB97M(2)": 12.7}, "spread_across_methods_in_powers_of_ten": 0.4, "at the cap that kT/h sets": ["ωB97M-V", "PBE0-D3(BJ)", "r²SCAN-D4"]}, "400 °C": "In every method it's at the cap that kT/h sets, 10^13.1 per s, so the energies don't limit it."}, "species": [{"species": "[Ti(NCO)4]2", "name": "tetrakis(isocyanato)titanium dimer", "formula": "C8N8O8Ti2", "spin": "singlet", "starts_relaxed": {"by the learned potential": 88, "by DFT, until clearly higher": 7}, "in_PBE0-D3(BJ)": {"bonds_to_the_centre": [{"ligand": "NCO", "count": 4, "distances_Å": {"Ti–N": 1.869}, "bond_order": 0.92, "relaxed_force_constant_N_per_m": 313, "ligand's_intrinsic_charge_e": -0.36}, {"ligand": "NCO", "count": 2, "binds": "bridging", "distances_Å": {"Ti–N": [2.043, 2.181]}, "sum_of_those_bonds'_orders": 0.83, "ligand's_intrinsic_charge_e": -0.39}, {"ligand": "NCO", "count": 2, "distances_Å": {"Ti–N": 1.885}, "bond_order": 0.88, "relaxed_force_constant_N_per_m": 302, "ligand's_intrinsic_charge_e": -0.37}], "angles_degrees": {"N–Ti–N": [73, 90, 99, 100, 112, 122, 123, 163]}, "distance_between_the_centres_Å": 3.4, "bond_order_between_the_centres": 0.0, "centre's_charge_e": {"intrinsic": 1.47, "Bader": 2.31}, "dipole_moment_D": 0.04, "highest_filled_level_eV": -8.94, "orbital_gap_eV": 5.02, "zero_point_energy_kJ_per_mol": 288.7, "entropy_at_298_K_J_per_mol_K": 809, "strongest_harmonic_infrared_bands_[cm⁻¹,km/mol]": [[461, 746], [532, 536], [1474, 571], [2327, 13039], [2365, 3303]], "atoms_Å": "Ti 0.000 0.000 0.000; O -3.044 -2.309 1.807; C -2.236 -1.629 1.324; N -1.405 -0.913 0.828; O 3.484 0.717 1.728; C 2.413 0.957 1.374; N 1.283 1.228 1.009; O -0.512 0.132 -4.191; C -0.392 0.146 -3.037; N -0.272 0.172 -1.839; O 2.858 -3.145 -0.013; C 2.095 -2.269 -0.002; N 1.301 -1.364 0.008; Ti 0.247 3.121 1.326; O 0.919 3.079 5.499; C 0.758 3.040 4.350; N 0.596 2.989 3.158; O -3.270 2.372 -0.321; C -2.187 2.144 0.003; N -1.045 1.884 0.339; O 3.194 5.423 -0.638; C 2.412 4.743 -0.114; N 1.608 4.027 0.424; O -2.666 6.212 1.472; C -1.884 5.354 1.417; N -1.071 4.468 1.361"}}, {"species": "Ti(NCO)4", "name": "tetrakis(isocyanato)titanium", "formula": "C4N4O4Ti", "spin": "singlet", "starts_relaxed": {"by the learned potential": 32, "by DFT, until clearly higher": 1}, "in_PBE0-D3(BJ)": {"bonds_to_the_centre": [{"ligand": "NCO", "count": 4, "distances_Å": {"Ti–N": 1.866}, "bond_order": 0.9, "relaxed_force_constant_N_per_m": 346, "ligand's_intrinsic_charge_e": -0.37}], "angles_degrees": {"N–Ti–N": [109, 110]}, "centre's_charge_e": {"intrinsic": 1.48, "Bader": 2.31}, "dipole_moment_D": 0.01, "highest_filled_level_eV": -9.04, "orbital_gap_eV": 5.5, "zero_point_energy_kJ_per_mol": 141.9, "entropy_at_298_K_J_per_mol_K": 494, "strongest_harmonic_infrared_bands_[cm⁻¹,km/mol]": [[198, 2], [538, 898], [644, 266], [1475, 751], [2323, 9900]], "atoms_Å": "Ti 0.000 0.000 0.000; O -4.092 -1.058 0.192; C -2.971 -0.762 0.140; N -1.808 -0.455 0.085; O 2.009 -1.608 3.359; C 1.460 -1.171 2.434; N 0.891 -0.718 1.474; O 1.663 -1.557 -3.566; C 1.210 -1.129 -2.587; N 0.740 -0.686 -1.570; O 0.429 4.209 0.051; C 0.306 3.055 0.033; N 0.177 1.858 0.013"}}], "notes_on_the_results": {"remarks": ["The dimer is bridged by 2 NCO."]}, "run_times": ["search over shapes, conformers and spins, with the learned potential OrbMol-v2, 2 runs (13 to 26 atoms): 61 to 957 s each on 4 vCPUs (AMD EPYC).", "PBE0-D3(BJ) relaxations and vibrations, in the DFT code (26 atoms): 6,191 s on 16 vCPUs (AMD EPYC).", "single points in four functionals, with PBE0's charges and bond orders, in the DFT code (26 atoms): 506 s on 16 vCPUs (AMD EPYC).", "PBE0-D3(BJ) relaxations and vibrations, in the DFT code (13 atoms): 211 s on 8 vCPUs (AMD EPYC).", "single points in four functionals, with PBE0's charges and bond orders, in the DFT code (13 atoms): 145 s on 8 vCPUs (AMD EPYC)."]}